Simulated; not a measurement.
{"formula": "Cr3MnAs4", "space_group": "P2/m", "property": "magnetic ground state among collinear orders", "method": {"name": "r²SCAN", "program": "dft", "known_error": "On metals of V to Ni other than oxides and halides in our tests, it told rightly whether a magnet has a net moment or is an antiferromagnet in 82 of 96, made strong magnets' net moments 14% too large on average, and gave moments to 13 of 22 that have no magnetic order. Its competing phases and elements may have used any of our builds. Put on one zero, their energies agreed within 0.13 meV per atom in nine of ten, but about one magnetic run in fifty ended in another state."}, "notes": ["The moments are spins alone, and a site's is that within a sphere whose radius is about 0.4 of its atom's shortest bond.", "A label such as Cr1 counts that element's sites, in the structure's order.", "The polarisation is averaged over about 0.1 eV.", "Moments that are too large can reverse the polarisation's sign, as they do in iron.", "r²SCAN puts the magnetic metals Cr, Fe and Co too low in energy beside many of their compounds, so one that has been made can seem unstable, most of all where that element is among its competing phases.", "In our tests r²SCAN made most magnetic metals' net moments too large, a few by over half. A weak moment can be several times too large, and even a large one may not be real.", "r²SCAN's large moments on Cr made several metals' volumes over 5% too large in our tests."], "caution": "Some of these results are doubtful; see the notes after them.", "values": {"magnetic_order": "ferromagnetic", "kind_of_order_is_decided_in_this_method": true, "net_moment_μB_per_formula_unit": 13.02, "magnetisation_T": 1.1, "site_moments_μB": {"Cr1": 3.16, "Cr2": 3.1, "Cr3": 3.08, "Mn": 3.78, "As1": -0.21, "As2": -0.22}, "spin_polarisation_at_fermi_level_percent": 70, "list_of_orders": [{"order": "parallel spins", "energy_meV_per_magnetic_atom": 0}, {"order": "spins opposed in all of the Cr1–Cr2 pairs at 2.97 Å, none of the Cr3–Mn pairs at 2.97 Å and none of the Cr1–Cr3 pairs at 3.65 Å", "energy_meV_per_magnetic_atom": 31}, {"order": "spins opposed in all of the Cr1–Cr2 pairs at 2.97 Å, none of the Cr3–Mn pairs at 2.97 Å and all of the Cr1–Cr3 pairs at 3.65 Å", "energy_meV_per_magnetic_atom": 48}, {"order": "Cr opposed to Mn (spins opposed in none of the Cr1–Cr2 pairs at 2.97 Å, all of the Cr3–Mn pairs at 2.97 Å and none of the Cr1–Cr3 pairs at 3.65 Å)", "energy_meV_per_magnetic_atom": 115}]}, "structure": {"cell": {"a": 5.948, "b": 3.652, "c": 6.329, "beta": 90.09}, "sites": [["Cr", "1a", 0, 0, 0], ["Cr", "1d", 0.5, 0, 0], ["Cr", "1f", 0, 0.5, 0.5], ["Mn", "1h", 0.5, 0.5, 0.5], ["As", "2m", 0.249, 0, 0.3322], ["As", "2n", 0.2483, 0.5, 0.8346]], "relaxed_in": "r²SCAN", "starting_structure": "a calculated one from the Open Quantum Materials Database"}, "ground_state": {"method": "r²SCAN", "program": "dft", "energy_above_hull_meV_per_atom": 2}, "notes_on_the_results": {"notes": ["By their coarse meshes of k-points, the list's energies can be several meV off.", "The crystal's relaxation began in space group Pm with 8 atoms in the primitive cell, and ended within 0.03 Å of the higher symmetry of space group P2/m.", "This is the lowest state found from 30 collinear starts. The list's distances and energies, per Cr or Mn atom, are from rougher runs with fewer k-points, on the structure relaxed from parallel spins. With the two compared states relaxed and with the full k-points, the best other state lies 21 meV per Cr or Mn atom higher. The list leaves out further states, from +50 up.", "The best other state, which lay at +31 meV per Cr or Mn atom in the rougher runs, has relaxed into a structure that differs from the ground state's by a strain of up to 3.0%. A start with parallel spins that is relaxed from there reaches no clearly lower form."]}}